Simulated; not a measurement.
{"formula": "Mg6MnSe8", "space_group": "Fm-3m", "property": "lattice thermal conductivity", "of": {"temperature_K": 600}, "method": {"name": "the phonons' Boltzmann equation with three-phonon, four-phonon and isotope scattering but none by spins, and wave-like tunnelling between branches, on forces from r²SCAN", "program": "The DFT code, phono3py 4.13 and FourPhonon 1.3, with our own scripts for the force constants", "known_error": "In our test of r²SCAN near 300 K on 7 crystals with such strongly damped phonons, it was typically a factor of 1.4 from the measured value, and mostly too low. None of those was a metal or a magnet, or held hydrogen."}, "notes": ["The crystal is taken as perfectly ordered, and any mixing of its elements on one kind of site, as in a solid solution, would usually lower the conductivity, and greatly if their masses differ widely.", "The conductivity is a mean over directions, for the perfect lattice as it is at 0 K, whether or not that survives to this temperature.", "The strongest bonds set the cubic forces' share, which says little of a loosely held atom.", "The carriers' medians are weighted by the heat that each mode carries, and that of the free path needn't be the product of the other two. These medians follow whichever modes still carry the heat, so more scattering can raise them.", "Branches are counted from the lowest at each wavevector.", "The phonons' mesh has 729 wavevectors, and a listed mode's share of the heat is that of all its equivalent wavevectors together. The modes nearest Γ also stand for the longer waves that the mesh misses, so their shares, and those of the lowest frequencies, depend on the mesh.", "Tunnelling between branches is in the conductivity, and is left out of the shares of the heat and of the medians.", "An element's sites are numbered in the order in which the structure lists them.", "The heat capacity and the diffusivity too are the vibrations' alone.", "Wavevectors q are in the reciprocal axes of the conventional cell.", "The remaining notes are on the crystal's structure and ground state.", "r²SCAN can choose the wrong magnetic order, or give one to a crystal that really has none."], "caution": "Some of these results are doubtful; see the notes after them.", "structure": {"cell": {"a": 10.858}, "sites": [["Mg", "24d", 0, 0.25, 0.25], ["Mn", "4a", 0, 0, 0], ["Se", "8c", 0.25, 0.25, 0.25], ["Se", "24e", 0.2344, 0, 0]], "relaxed_in": "r²SCAN", "starting_structure": "a calculated one from the Alexandria database"}, "values": {"conductivity_W_per_m_K": 1.9, "isotopically_pure_conductivity_W_per_m_K": 1.9, "conductivity_in_100_nm_grains_W_per_m_K": 1.6, "frequency_below_which_heat_is_carried_in_100_nm_grains_cm-1": {"50%": 66, "90%": 155}, "percent_of_heat_by_the_lowest_three_branches_in_100_nm_grains": 62, "lattice_thermal_diffusivity_mm2_per_s": 0.98, "isochoric_heat_capacity_MJ_per_m3_K": 1.91, "heat_carriers": {"median_free_path_nm": 11, "median_speed_km_per_s": 2.4, "median_lifetime_ps": 4.2, "percent_of_heat_capacity_that_carries_half_the_heat": 1.3}, "frequency_below_which_heat_is_carried_cm-1": {"50%": 56, "90%": 147}, "percent_of_heat_by_frequency_cm-1": {"0 to 20": 10, "20 to 40": 20, "40 to 60": 24, "60 to 80": 15, "80 to 100": 6, "100 to 120": 6, "120 to 140": 7, "140 to 160": 6, "160 to 180": 2, "over 180": 4}, "percent_of_heat_by_branch": {"1": 25, "2": 21, "3": 24, "4": 3, "5": 2, "6": 1, "7 to 45": 26}, "modes_that_carry_the_most_heat": [{"branch": 3, "at": "q = (1/9, 1/9, 1/9)", "equivalent_wavevectors": 8, "frequency_cm-1": 29, "speed_km_per_s": 4.8, "lifetime_ps": 21, "percent_of_heat": 8.5}, {"branch": 1, "at": "q = (2/9, 2/9, 0)", "equivalent_wavevectors": 12, "frequency_cm-1": 28, "speed_km_per_s": 2.8, "lifetime_ps": 28, "percent_of_heat": 4.5}, {"branch": 2, "at": "q = (2/9, 0, 0)", "equivalent_wavevectors": 6, "frequency_cm-1": 20, "speed_km_per_s": 2.8, "lifetime_ps": 45, "percent_of_heat": 4.2}, {"branch": 1, "at": "q = (2/9, 0, 0)", "equivalent_wavevectors": 6, "frequency_cm-1": 20, "speed_km_per_s": 2.8, "lifetime_ps": 45, "percent_of_heat": 4.2}, {"branch": 1, "at": "q = (4/9, 2/9, 0)", "equivalent_wavevectors": 24, "frequency_cm-1": 43, "speed_km_per_s": 2.6, "lifetime_ps": 15, "percent_of_heat": 3.3}, {"branch": 3, "at": "q = (1/3, 1/9, 1/9)", "equivalent_wavevectors": 24, "frequency_cm-1": 53, "speed_km_per_s": 4.1, "lifetime_ps": 4.2, "percent_of_heat": 2.6}, {"branch": 3, "at": "q = (2/9, 2/9, 0)", "equivalent_wavevectors": 12, "frequency_cm-1": 46, "speed_km_per_s": 4.3, "lifetime_ps": 6.3, "percent_of_heat": 2.4}, {"branch": 1, "at": "q = (1/3, 1/9, 1/9)", "equivalent_wavevectors": 24, "frequency_cm-1": 32, "speed_km_per_s": 2.6, "lifetime_ps": 7.6, "percent_of_heat": 1.9}], "heat_capacity_weighted_anharmonic_linewidth_percent_of_frequency": 5.6, "that_linewidth_without_four_phonon_scattering_percent": 3.2, "cubic_forces_at_classical_thermal_displacements_percent_of_harmonic": 29, "four_phonon_percent_of_heat_carrying_phonons_scattering": 14, "tunnelling_percent_of_conductivity": 20}, "ground_state": {"method": "r²SCAN", "program": "dft", "energy_above_hull_meV_per_atom": 29, "magnetic_order": "antiferromagnetic"}, "notes_on_the_results": {"notes": ["The force constants were fitted to the forces in 20 randomly displaced supercells, without the long-range forces of Born charges, which couldn't be calculated.", "The forces are those of the antiferromagnetic state that was calculated, at 0 K. Its spins then have less symmetry than the crystal, so the fit averages the force constants over their domains, and misses the harmonic forces by 1.5%. Heat that the spins carry is left out, and so is their scattering of phonons. That scattering would lower the lattice's part, above all where the spins are disordered. In our test at 300 K, MnF₂, MnO and MnTe, and NiO and Fe₂O₃ with a U, came out at 0.7 to 1.4 times their measured conductivities, but Cr₂O₃ at 3.4 times.", "The conductivity would be 16% higher without four-phonon scattering, and unchanged in the relaxation-time approximation.", "Our own correction for the longest sound waves, which phono3py's mesh samples poorly, gives 8% of the conductivity.", "The grains' walls are taken to scatter every phonon. The conductivity in grains includes 0.36 W/(m K) of tunnelling, which was calculated again with the walls' scattering added to the modes' widths.", "Tunnelling isn't calculated again for the mean values without four-phonon scattering and with one isotope of each element, but is held at 0.36 W/(m K).", "By the fitted force constants, the lowest optical mode at Γ is 85 cm⁻¹, with 66% of its kinetic energy on Se (66% on Se2) and 34% on Mg; and the lowest mode of the waves that double the cell, at L, is 60 cm⁻¹, moving the atoms mostly across the wavevector, with 80% of its kinetic energy on Se (70% on Se2 and 10% on Se1) and 12% on Mn. A mode can be low because its atoms are heavy, so these shares needn't show which atom is held most loosely.", "At 600 K its phonons are strongly damped. Heat then also shifts their frequencies, which is left out, and can change the value by a third or more.", "A separate calculation of its harmonic spectrum, by frozen waves, found no imaginary mode at its own wavevectors.", "The remaining notes are on the crystal's structure and ground state.", "Without a U, the gap in r²SCAN of a compound with moments on an open d shell can be several times too narrow."]}, "run_times": {"this_property": ["Drawing of randomly displaced supercells: 1 s on 4 vCPUs (AMD EPYC).", "r²SCAN single point, 24 runs (spin-polarised): from 92 s (90 atoms, 18 k-points) to 5.0 min (150 atoms, 18 k-points) on 16 vCPUs (AMD EPYC), summing to 70 min.", "PBEsol+U single point, 6 runs (30 atoms, 3×3×3 k-mesh, spin-polarised): 25 to 38 s each on 4 vCPUs (AMD EPYC), summing to 3.0 min.", "PBEsol+U single point (30 atoms, 150 k-points, spin-polarised): 34 s on 16 vCPUs (AMD EPYC).", "PBEsol+U search for the lowest filling of the orbitals (30 atoms, 4 k-points, spin-polarised, light settings): 47 s on 4 vCPUs (AMD EPYC).", "PBEsol+U relaxation, 2 runs (30 atoms, spin-polarised): 23 s (64 k-points, 3 steps) and 27 s (36 k-points, 7 steps) on 16 vCPUs (AMD EPYC).", "PBEsol+U single point with band energies (30 atoms, 150 k-points, bands at 61 k-points, spin-polarised): 64 s on 16 vCPUs (AMD EPYC).", "phono3py and FourPhonon, phonon Boltzmann transport with three-phonon scattering and randomly sampled four-phonon processes, after a fit of force constants to given forces (15 atoms, 729 three-phonon q-points): 1.9 min on 16 vCPUs (Intel Xeon).", "Together these used 20 vCPU-hours."]}}